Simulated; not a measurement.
{"defect": "a vacancy of O", "place": "5.4 Å into the amorphous HfO₂ from interface 1, amorphous In₂O₃ under amorphous HfO₂", "stack": "amorphous HfO₂ on amorphous In₂O₃", "series": ["the O vacancy in a stack of amorphous HfO₂ on amorphous In₂O₃, by its depth at interface 1, amorphous In₂O₃ under amorphous HfO₂"], "model": "The clean cell has 250 atoms and is 11.0 × 11.0 Å in the plane. It repeats 14 Å of amorphous In₂O₃ and 12 Å of amorphous HfO₂, with no vacuum. The periodic stack has 14 Å of amorphous In₂O₃ and 12 Å of amorphous HfO₂, with two abrupt interfaces and no hydrogen. Both glasses were melted and quenched together, with walls to keep their cations from mixing, on the learned potential NEP89, and then annealed on the learned potential PET-MAD, while a restraint kept the layers from polarising along the normal. This one was chosen from 8 that r²SCAN relaxed, by their energies, gaps, built-in fields and odd coordinations. r²SCAN aged it by keeping whichever of 420 local disturbances lowered it without ordering the glass further, and relaxed its atoms and its period at a fixed area. It is one model of many possible local structures.", "method": "Plane-wave PAW DFT in our DFT code, with waves that fade out about a cutoff of 510 eV and end at 561, the one k-point (¼, ¼, ¼) and 0.01 eV of Gaussian smearing. The meta-GGA r²SCAN and the screened hybrid HSE06 each relaxed all the atoms, at a fixed lattice. The learned potential PET-MAD, which knows no charge, relaxed 68 starts near this site and proposed 4 forms. Rough neutral single points, and then the relaxed states' orbitals, suggested which charges could be stable with the Fermi level between about -0.3 and 3.6 eV on HSE06's scale below. No charge past ±4 was tried, nor past ±2 in a cell that differs from the clean one only by an O atom or an added H. r²SCAN relaxed the likeliest forms, and some that were built by rule, with the charge +2, +1 or 0. In each charge that it held, it also relaxed any new form among the lowest two that another learned potential found from those forms and 32 or more distortions. That search had two rounds, whose starts and forms are counted together, repeats included. The second had more and other distortions, and handed up to twice as many forms to r²SCAN. HSE06 relaxed the lowest of them and further starts, with the charge +2, +1 or 0. Each charge's lowest state was then solved again, in every functional, with a free spin and a search for lower electronic states. A charge counts only if it stays at the defect. Its periodic images are removed by this study's own solution of Komsa and Pasquarello's model, with a Gaussian charge and a fitted dipole between layers of calculated permittivity, lined up at the far atoms. As a check, HSE06 relaxed each state again in a cell of twice the area, without that search. A layer's band edges are calculated apart, in the same functional on a k-mesh, and lined up by the potential at its inner atoms. They are the bulk material's, and lack a thin layer's confinement, though a monolayer's are those of the lone sheet. A crystal's have r²SCAN's shift from spin–orbit coupling, which nothing else has, and a glass's lie in the tails of its bands. No energy has vibrations or temperature.", "known_errors": "Against 10 measured levels of dangling bonds at Si and SiC under SiO₂, HSE06 was 0.58 eV off on average (28% of the gap). That failed our check, as it did no better between like cases than predicting no change. On Si its +1/0 levels were on average 0.31 eV too low (28%), and its 0/−1 levels 0.13 eV too high (12%). On SiC those of a C adatom over a second-layer C, which may not be the measured centre, were 2.01 eV too high (62%). Against 46 measured levels of main-group defects in bulk crystals, placed in the middle of such stacks' channels, HSE06 gave a value for 43, and was 0.13 eV off on average (7% of the gap). That missed our marks, but beat predicting no change between like cases. Against 24 measured levels of transition metals placed likewise, HSE06 was 0.18 eV off on average (13% of the gap). That passed our check. Against 9 measured levels in insulators, which are less surely assigned, HSE06 gave a value for 7, and was 0.54 eV off on average (8% of the insulator's calculated gap), mostly too low. That missed our marks, but beat predicting no change between like cases. Against 36 measured valence offsets at insulators, HSE06 was 0.73 eV off on average (36% of their size), mostly too low. That missed our marks, but beat predicting no change between like cases. HSE06's isotropic hyperfine couplings were a median of 22% from 9 measured ones. That missed our marks, but beat predicting no change between like cases. A 4×4 k-mesh moved r²SCAN's formation energies of seven defects by up to 0.03 eV (about 1%) in a stack on Si that is 12 Å wide, and a Si vacancy's by 0.18 eV (about 5%) in one of 11 Å. The search for forms had one round unless the method says two, and it can miss a lower one, above all in a glass. After one round, a harder search put some charge over 0.1 eV lower in r²SCAN in 18 of 70 random defects, by 0.55 eV on average (19% of those formation energies) and up to 1.3. After two, a third round did so in 8 of 50 others, by 0.47 eV on average (23% of those formation energies) and up to 1.0. A state with fewer than two unpaired electrons had our DFT code's light search for lower electronic states, and its standard one lowered none of 180 such states. In 139 defects, VASP's r²SCAN levels on the same structures differed by 0.02 eV on average (0.8% of the first layer's HSE06 gap).", "notes": ["In r²SCAN charge +2 lies 0.83 eV lower, by its relaxation alone, once the defect has moved to a site nearby, which isn't counted here.", "In HSE06's charge +2 the atoms that have moved or rebonded reach nearly or right across the cell, so that form may need its own periodic images. ", "No vacancy was annealed. An ionic glass can close up around an ionised one, so charge +2 may reach lower forms, which would raise its levels. In two bulk cells of amorphous IGZO, anneals gained 0.5 to 0.9 eV, though much of that may have been the glass's own ageing.", "The defect may have further levels in its own layer's wider gap, since a charge whose orbital lies in the bands of amorphous In₂O₃ can't be kept on it here.", "At a level outside the gap of amorphous In₂O₃, one of the two charges would in time give its carrier to those bands. It stays at the defect here, since this thin cell's gap is wider or its own atoms hold it."], "conventions": "Edges, levels and orbitals count from each functional's own valence edge of amorphous In₂O₃, where that layer comes nearest to the defect. A formation energy has the Fermi level there, and exchanges atoms with O₂ molecules. Atoms keep their numbers in the clean stack. The near atoms' places count from the defect's centre, with z across the layers. Each is at its periodic image nearest that, so a bond may cross the cell's edge. An IAO charge is an atom's charge in our DFT code's intrinsic atomic orbitals. A distortion includes any shift of whole layers against each other, which so small a cell can exaggerate.", "the_site_in_the_clean_stack_in_HSE06": {"atoms": [{"atom": "O219", "bonds_angstrom": ["Hf 1.897", "Hf 1.994"], "bond_angles_degrees": [132.6], "iao_charge": -0.71}], "distances_between_its_neighbours_angstrom": [3.56]}, "band_edges_eV": {"HSE06": {"amorphous In₂O₃": {"valence": 0.0, "conduction": 2.04}, "amorphous HfO₂": {"valence": -0.26, "conduction": 5.29}}, "HISS": {"amorphous In₂O₃": {"valence": 0.0, "conduction": 2.96}, "amorphous HfO₂": {"valence": -0.29, "conduction": 6.07}}, "TASK": {"amorphous In₂O₃": {"valence": 0.0, "conduction": 2.02}, "amorphous HfO₂": {"valence": -0.27, "conduction": 5.04}}, "r²SCAN": {"amorphous In₂O₃": {"valence": 0.0, "conduction": 1.12}, "amorphous HfO₂": {"valence": -0.26, "conduction": 4.19}}}, "lowest held charges as the Fermi level rises through the gap of amorphous In₂O₃": {"HSE06": ["+2"], "HISS": ["+2"], "TASK": ["+2"], "r²SCAN": ["+2"]}, "charge_transition_levels": [{"charges": "+2/+1", "eV": {"HSE06": 3.68, "HISS": 4.09, "TASK": 3.36, "r²SCAN": 2.97}, "against amorphous In₂O₃": {"over the conduction edge": ["HSE06", "HISS", "TASK", "r²SCAN"]}, "in_HSE06": {"both_charges_can_be_the_lowest": false, "mass_weighted_distortion_angstrom_root_u": 21.3, "note": "The two charges differ in their bonds, so the distortion and any relaxation energy include that rebonding, which may have a barrier.", "from the edges of amorphous In₂O₃, eV": {"over_valence": 3.68, "under_conduction": -1.65}, "from the edges of amorphous HfO₂, eV": {"over_valence": 3.94, "under_conduction": 1.61}, "at the fixed atoms of charge +1": {"vertical_level_eV": 0.93, "relaxation_energy_eV": 2.75}}}, {"charges": "+2/0", "eV": {"HSE06": 3.33, "HISS": 3.79, "TASK": 3.15, "r²SCAN": 2.63}, "against amorphous In₂O₃": {"over the conduction edge": ["HSE06", "HISS", "TASK", "r²SCAN"]}, "in_HSE06": {"both_charges_can_be_the_lowest": true, "mass_weighted_distortion_angstrom_root_u": 24.6, "note": "The two charges differ in their bonds, so the distortion and any relaxation energy include that rebonding, which may have a barrier.", "from the edges of amorphous In₂O₃, eV": {"over_valence": 3.33, "under_conduction": -1.29}, "from the edges of amorphous HfO₂, eV": {"over_valence": 3.59, "under_conduction": 1.96}}}, {"charges": "+1/0", "eV": {"HSE06": 2.97, "HISS": 3.48, "TASK": 2.95, "r²SCAN": 2.28}, "against amorphous In₂O₃": {"over the conduction edge": ["HSE06", "HISS", "TASK", "r²SCAN"]}, "in_HSE06": {"both_charges_can_be_the_lowest": false, "mass_weighted_distortion_angstrom_root_u": 9.0, "note": "The two charges differ in their bonds, so the distortion and any relaxation energy include that rebonding, which may have a barrier.", "from the edges of amorphous In₂O₃, eV": {"over_valence": 2.97, "under_conduction": -0.94}, "from the edges of amorphous HfO₂, eV": {"over_valence": 3.23, "under_conduction": 2.32}, "at the fixed atoms of charge 0": {"vertical_level_eV": 2.09, "relaxation_energy_eV": 0.88}, "eV in a cell of twice the area": 3.01}}], "U = E(q+1) + E(q−1) − 2E(q), in eV, by q": {"+1": {"HSE06": -0.71, "HISS": -0.61, "TASK": -0.41, "r²SCAN": -0.68}}, "charge_states": [{"charge": "+2", "formation_energy_eV": {"HSE06": -0.66, "HISS": -1.29, "r²SCAN": 1.06}, "in_HSE06": {"net_spin_moment_mu_B": 0, "atoms": [{"atom": "Hf164", "bonds_angstrom": {"O236": 2.013, "O178": 2.032, "O172": 2.046, "O95": 2.143, "O59": 2.214, "O119": 2.368}, "iao_charge": 1.57, "iao_charge_in_the_clean_stack": 1.55}, {"atom": "Hf155", "bonds_angstrom": {"O210": 1.982, "O208": 2.07, "O93": 2.106, "O124": 2.112, "O235": 2.2, "O249": 2.222}, "iao_charge": 1.56, "iao_charge_in_the_clean_stack": 1.55}, {"atom": "In10", "bonds_angstrom": {"O72": 2.061, "O241": 2.111, "O77": 2.12, "O82": 2.171, "O62": 2.226}, "iao_charge": 1.23, "iao_charge_in_the_clean_stack": 1.23}, {"atom": "O176", "bonds_angstrom": {"Hf154": 2.114, "In36": 2.15, "In40": 2.247}, "bond_angles_degrees": [92.7, 101.9, 164.6], "iao_charge": -0.81, "iao_charge_in_the_clean_stack": -0.84}, {"atom": "In36", "bonds_angstrom": {"O248": 2.069, "O82": 2.148, "O176": 2.15, "O94": 2.157, "O114": 2.17}, "iao_charge": 1.23, "iao_charge_in_the_clean_stack": 1.21}, {"atom": "O209", "bonds_angstrom": {"In28": 2.072, "In27": 2.19, "In19": 2.211, "In42": 2.285}, "bond_angles_degrees": [89.1, 91.0, 95.5, 106.8, 117.2, 145.7], "iao_charge": -0.81, "iao_charge_in_the_clean_stack": -0.81}, {"atom": "In40", "bonds_angstrom": {"O199": 2.151, "O94": 2.179, "O63": 2.188, "O192": 2.243, "O176": 2.247, "O179": 2.278}, "iao_charge": 1.2, "iao_charge_in_the_clean_stack": 1.21}, {"atom": "O221", "bonds_angstrom": {"Hf135": 2.033, "Hf154": 2.11, "Hf159": 2.119}, "bond_angles_degrees": [106.5, 106.8, 137.5], "iao_charge": -0.76, "iao_charge_in_the_clean_stack": -0.77}], "distances_across_the_defect_angstrom": {"Hf164–Hf155": 4.59}, "new_bonds_angstrom": {"In6–O100": 2.42, "In40–O176": 2.25, "In42–O209": 2.29, "O119–Hf164": 2.37, "Hf138–O227": 2.57, "Hf152–O175": 2.31, "Hf162–O171": 2.83, "Hf164–O178": 2.03, "Hf168–O244": 2.5}, "broken_bonds_angstrom": {"In10–O176": 3.25, "In36–O209": 2.81, "In40–O221": 2.54, "In42–O81": 2.86, "Hf131–O171": 3.29, "Hf133–O210": 3.07, "Hf135–O178": 3.36}, "largest_move_of_a_host_atom_angstrom": {"within 5 Å": 1.25, "beyond": 0.77}, "included_correction_for_periodic_images_eV": 0.12, "near_atoms_angstrom": {"O210": [-0.56, -1.65, -0.12], "Hf155": [-2.13, -0.45, -0.28], "O95": [-0.08, 2.67, -0.22], "Hf164": [1.19, 2.2, 1.45], "O214": [0.02, -1.8, 2.4], "O236": [-0.41, 1.62, 2.53], "O124": [-2.69, 1.05, 1.08], "O235": [-1.68, -1.21, -2.3], "Hf162": [0.96, -2.81, 0.97], "O59": [2.67, 1.63, -0.1], "O93": [-2.48, 1.28, -1.42], "O172": [2.29, 0.6, 2.09], "O243": [0.12, 0.95, -3.14], "Hf149": [-0.85, 2.38, -2.15], "O193": [2.87, -1.81, 0.55], "O232": [1.31, -3.11, -0.97], "O249": [-2.86, -1.43, 1.57], "O208": [-3.6, -1.84, -0.74], "O119": [1.78, 4.24, 0.4], "O178": [1.65, 3.57, 2.88], "O199": [-0.21, -3.55, 4.32], "Hf135": [-0.84, -5.19, 3.21], "Hf159": [1.95, 3.82, 5.02], "O179": [1.86, -2.52, 5.93], "O221": [0.14, 4.9, 4.74], "Hf154": [-1.31, 3.93, 5.92], "In40": [0.3, -4.12, 6.33], "In42": [-1.45, -0.58, 7.5], "O94": [-0.48, -2.57, 7.65], "O248": [-3.27, -1.74, 7.22], "O241": [-3.11, 3.3, 6.78], "O192": [2.2, -5.25, 5.98], "O176": [-1.59, -5.22, 6.89], "In36": [-2.41, -3.5, 7.88], "O72": [-4.92, -5.12, 5.46], "O63": [0.67, -4.93, 8.33], "In10": [-4.64, 4.71, 7.13], "O209": [-2.05, -1.29, 9.59], "O77": [4.43, -5.44, 7.34], "O62": [5.46, 2.99, 8.23], "O82": [-4.21, -4.57, 8.38], "In19": [-0.81, 0.28, 10.52], "O114": [-1.8, -4.27, 9.81], "In28": [-4.0, -0.94, 10.18], "In27": [-1.57, -2.62, 11.26]}}}, {"charge": "+1", "formation_energy_eV": {"HSE06": 3.03, "HISS": 2.8, "r²SCAN": 4.02}, "in_HSE06": {"net_spin_moment_mu_B": 1, "atoms": [{"atom": "Hf164", "bonds_angstrom": {"O236": 1.97, "O172": 2.005, "O95": 2.05, "O59": 2.136, "Hf155": 3.671}, "iao_charge": 1.32, "iao_charge_in_the_clean_stack": 1.55}, {"atom": "Hf155", "bonds_angstrom": {"O208": 2.069, "O210": 2.11, "O93": 2.117, "O124": 2.121, "O235": 2.155, "O249": 2.218, "Hf164": 3.671}, "iao_charge": 1.47, "iao_charge_in_the_clean_stack": 1.55}], "distances_across_the_defect_angstrom": {"Hf164–Hf155": 3.67}, "largest_move_of_a_host_atom_angstrom": {"within 5 Å": 0.14, "beyond": 0.09}, "hirshfeld_spins": {"Hf164": 0.53, "Hf155": 0.22}, "hyperfine_couplings_MHz": [{"atom": "Hf164", "isotope": "Hf-177", "isotropic": 749.0, "principal_values": [742.4, 743.9, 760.8]}, {"atom": "Hf155", "isotope": "Hf-177", "isotropic": 118.2, "principal_values": [108.0, 109.6, 137.1]}, {"atom": "O214", "isotope": "O-17", "isotropic": -14.9, "principal_values": [-20.1, -12.3, -12.3]}, {"atom": "O210", "isotope": "O-17", "isotropic": -6.3, "principal_values": [-12.2, -3.3, -3.2]}], "localised_orbitals": [{"eV": 1.39, "spin": "up", "filling": 1.0, "share_on_the_near_atoms": 0.91, "largest_shares": {"Hf164": 0.48, "Hf155": 0.17}}, {"eV": 3.69, "spin": "down", "filling": 0.0, "share_on_the_near_atoms": 0.84, "largest_shares": {"Hf164": 0.38, "Hf155": 0.17}}, {"eV": 4.95, "spin": "up", "filling": 0.0, "share_on_the_near_atoms": 0.7, "largest_shares": {"Hf155": 0.22, "Hf164": 0.19, "Hf149": 0.06, "O95": 0.05}}, {"eV": 5.06, "spin": "up", "filling": 0.0, "share_on_the_near_atoms": 0.65, "largest_shares": {"Hf164": 0.24, "Hf155": 0.14, "O236": 0.05, "Hf162": 0.04}}], "included_correction_for_periodic_images_eV": 0.04, "near_atoms_angstrom": {"Hf164": [0.87, 1.4, 0.98], "Hf155": [-2.05, -0.47, -0.23], "O210": [-0.95, -2.25, 0.07], "O95": [-0.01, 2.66, -0.38], "O235": [-1.32, -1.13, -2.15], "O214": [0.09, -1.58, 2.37], "O172": [2.29, 0.34, 1.92], "O124": [-2.62, 1.08, 1.09], "Hf162": [1.0, -2.7, 0.99], "O236": [-0.37, 1.74, 2.48], "O59": [2.65, 1.51, -0.2], "O93": [-2.5, 1.21, -1.43], "O232": [1.27, -2.86, -0.98], "Hf149": [-0.92, 2.28, -2.23], "O243": [0.17, 0.95, -3.25], "O193": [3.0, -1.86, 0.52], "O249": [-2.88, -1.41, 1.59], "O208": [-3.53, -1.8, -0.81]}}, "change of HSE06's formation energy in a cell of twice the area, eV": -0.06}, {"charge": "0", "formation_energy_eV": {"HSE06": 6.0, "HISS": 6.28, "r²SCAN": 6.31}, "in_HSE06": {"net_spin_moment_mu_B": 0, "atoms": [{"atom": "Hf164", "bonds_angstrom": {"O236": 1.994, "O172": 2.04, "O95": 2.048, "O59": 2.15, "Hf155": 3.385}, "iao_charge": 1.09, "iao_charge_in_the_clean_stack": 1.55}, {"atom": "Hf155", "bonds_angstrom": {"O93": 2.117, "O210": 2.133, "O124": 2.14, "O235": 2.173, "O208": 2.223, "O249": 2.255, "Hf164": 3.385}, "iao_charge": 1.33, "iao_charge_in_the_clean_stack": 1.55}, {"atom": "In13", "bonds_angstrom": {"O60": 2.052, "O185": 2.062, "O84": 2.075, "O56": 2.108, "O174": 2.215}, "iao_charge": 1.18, "iao_charge_in_the_clean_stack": 1.19}, {"atom": "O90", "bonds_angstrom": {"In38": 2.097, "In1": 2.131, "Hf146": 2.218}, "bond_angles_degrees": [104.8, 106.1, 107.4], "iao_charge": -0.83, "iao_charge_in_the_clean_stack": -0.81}], "distances_across_the_defect_angstrom": {"Hf164–Hf155": 3.38}, "new_bonds_angstrom": {"In13–O174": 2.21}, "broken_bonds_angstrom": {"In13–O90": 2.92}, "largest_move_of_a_host_atom_angstrom": {"within 5 Å": 0.14, "beyond": 0.54}, "localised_orbitals": [{"eV": 2.44, "spin": "both", "filling": 1.0, "share_on_the_near_atoms": 0.92, "largest_shares": {"Hf164": 0.41, "Hf155": 0.24}}, {"eV": 5.17, "spin": "both", "filling": 0.0, "share_on_the_near_atoms": 0.65, "largest_shares": {"Hf155": 0.19, "Hf164": 0.13, "Hf149": 0.09, "O93": 0.05}}], "included_correction_for_periodic_images_eV": 0.0, "near_atoms_angstrom": {"Hf164": [0.78, 1.33, 0.9], "Hf155": [-1.92, -0.39, -0.2], "O210": [-0.97, -2.28, 0.08], "O235": [-1.31, -1.14, -2.15], "O95": [0.04, 2.77, -0.37], "O214": [0.03, -1.58, 2.43], "Hf162": [0.96, -2.61, 0.98], "O172": [2.24, 0.31, 1.89], "O236": [-0.43, 1.75, 2.43], "O59": [2.61, 1.53, -0.21], "O93": [-2.49, 1.22, -1.44], "O124": [-2.72, 1.16, 1.04], "Hf149": [-0.89, 2.29, -2.18], "O232": [1.27, -2.87, -0.99], "O243": [0.19, 0.98, -3.25], "O193": [3.0, -1.86, 0.51], "O249": [-2.88, -1.36, 1.6], "O208": [-3.5, -1.82, -0.82], "Hf146": [-2.98, -3.6, -5.02], "O56": [-2.62, 5.3, -4.43], "O185": [-2.96, 2.75, -6.25], "In38": [0.03, -4.14, -6.63], "O174": [-5.37, 3.08, -4.91], "In13": [-3.96, 4.51, -5.85], "O90": [-2.03, -4.53, -6.8], "O60": [-4.87, -4.68, -5.55], "In1": [-2.75, -3.4, -8.46], "O84": [-5.14, 3.99, -7.48]}}, "change of HSE06's formation energy in a cell of twice the area, eV": -0.02}], "to_add_to_HSE06's_formation_energies_eV": {"with O from amorphous HfO₂ that is in equilibrium with the element Hf": -5.2}, "agreement_of_the_functionals": {"formation_energies_of_one_sign": "2 of 3"}, "run_times": ["r²SCAN relaxation in our DFT code, 10 runs (249 to 250 atoms): 114 to 556 s each on 16 vCPUs (AMD EPYC, Intel Xeon).", "search of the defect's forms with the learned potential PET-MAD, 2 runs (249 atoms): 313 to 497 s each on 16 vCPUs (Intel Xeon).", "r²SCAN single point with a search for lower states in our DFT code, 4 runs (249 to 250 atoms): 163 to 946 s each on 32 vCPUs (AMD EPYC, Intel Xeon).", "r²SCAN rough single points on the proposed forms in our DFT code, 2 runs (249 atoms): 92 to 115 s each on 16 vCPUs (AMD EPYC, Intel Xeon).", "relaxations with a learned potential, and not DFT, 6 runs (249 atoms): 7 to 16 s each on one shared H100.", "HSE06 relaxation in our DFT code (250 atoms): 29 s on one H200.", "HSE06 single point with a search for lower states in our DFT code (250 atoms): 55 s on one H200.", "HSE06 relaxation in our DFT code, 4 runs (249 atoms): 364 to 2,103 s each on 32 vCPUs (AMD EPYC, AMD EPYC 9755).", "HSE06 single point with a search for lower states in our DFT code, 5 runs (249 atoms): 1,715 to 5,064 s each on 32 vCPUs (AMD EPYC 9755, Intel Xeon).", "HISS single point with a search for lower states in our DFT code, 3 runs (249 atoms): 2,078 to 3,128 s each on 32 vCPUs (AMD EPYC 9755, Intel Xeon).", "HISS single point with a search for lower states in our DFT code (250 atoms): 83 s on one H200.", "TASK single point with a search for lower states in our DFT code, 4 runs (249 to 250 atoms): 154 to 648 s each on 32 vCPUs (AMD EPYC, Intel Xeon).", "HSE06 relaxation in our DFT code, 4 runs (499 to 500 atoms): 877 to 3,731 s each on 60 vCPUs (AMD EPYC, Intel Xeon)."]}